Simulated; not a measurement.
{"formula": "LaGaAl", "space_group": "Pnma", "property": "optical response and colour of a metal", "method": {"name": "r²SCAN", "program": "dft", "known_error": "In our tests on 21 metals, its reflectance near 633 nm missed the measured one by 4 percentage points in the median, but by 19 to 28 in copper, TiN and AuAl₂, and in an earlier test by 38 in VN."}, "notes": ["The spectrum is that of independent particles, without local fields or spin–orbit coupling. The free electrons' damping isn't calculated, but taken as 0.1 eV. The transitions between bands are smeared by 0.1 eV, and their lifetimes, which would smooth peaks and dips, are left out.", "A reflectance is a flat surface's at normal incidence, and the colour is that of its mirror reflection in daylight. They and ε are means over polarisations. The film is free-standing and has that mean ε, and the sunlight is AM1.5G. The sphere is far smaller than the wavelength, and a value for a range is a mean over photon energy. The dip is the lowest clear local minimum from 390 to 750 nm, and its place is only rough.", "r²SCAN misplaces the f levels of La, so the transitions from or to them are unreliable.", "The lowest plasmon is taken as the first energy at which ε₁ rises through zero with an ε₂ under 2, or under 5 if that zero is sharp. The strongest peak of energy loss can lie far higher. Over 8 eV ε₁ often grazes zero, so the plasmon can be many eV wide, and another zero could have counted. Its energy hasn't been tested against measurement."], "structure": {"cell": {"a": 7.367, "b": 4.345, "c": 8.8}, "sites": [["La", "4c", 0.008, 0.25, 0.1834], ["Ga", "4c", 0.2942, 0.25, 0.906], ["Al", "4c", 0.1558, 0.25, 0.5663]], "relaxed_in": "r²SCAN", "starting_structure": "a calculated one from the Alexandria database"}, "values": {"unscreened_plasma_energy_of_free_electrons_eV": 2.5, "least_unscreened_plasma_energy_over_polarisations_eV": 2.25, "polarisation_of_plasmon_and_onset": "along b", "lowest_plasmon_eV": 13.03, "interband_onset_eV": null, "reflectance_percent": {"450 nm": 57, "550 nm": 54, "633 nm": 54, "650 nm": 55}, "permittivity_at_633_nm": {"ε1": 1.6, "ε2": 22}, "dip_in_reflectance": {"wavelength_nm": 610, "reflectance_percent": 54}, "interband_ε2": {"0.5 eV": 59, "0.75 eV": 45, "1 eV": 32, "1.25 eV": 31, "1.5 eV": 31, "2 eV": 22, "3 eV": 17, "5 eV": 8.5}, "colour_CIELAB": {"L*": 79, "a*": 1, "b*": -3, "C*": 3}, "sunlight_absorbed_by_an_opaque_piece_percent": 42, "daylight_through_a_10_nm_film_percent": 20, "width_of_hyperbolic_range_eV": 0.0, "absorption_of_a_small_sphere_in_water_um2_per_um3": {"400 to 700 nm": 12, "700 to 1350 nm": 4.4}, "mean_interband_ε2_from_800_to_2500_nm": 37}, "ground_state": {"method": "r²SCAN", "program": "dft", "energy_above_hull_meV_per_atom": 77, "magnetic_order": "none"}, "notes_on_the_results": {"notes": ["The free electrons' plasma energy is 2.50 eV (2.6 along a, 2.6 along b and 2.3 along c). The plasmon is given for light polarised along b, where the crystal conducts best. That polarisation's ε₁ first rises through zero at 0.54 eV, but with an ε₂ of 45 that is too damped to count as a plasmon. The lowest zero that is sharp, or has little loss, is the plasmon at 13.03 eV.", "For light polarised along b, the ε₂ of the transitions between bands is already over 1 at 0.3 eV, the lowest energy that is looked at, so no onset is given. A clear window, in which it stays under 1 just above the plasmon, is looked for only where the plasmon lies under 5 eV.", "At 633 nm, by axis, ε is 3.8 + 20i along a, 5.3 + 20i along b and −4.4 + 25i along c. Depending on the polarisation, it reflects 51% along a, 50% along b and 61% along c, a contrast of 10 points by the unrounded values.", "The absorption of a small sphere of it in water has no strong, clear peak between 0.5 and 5 eV, but rises to 63 μm² per μm³ by 5 eV. The sphere's plasmon needs ε₁ near −3.5 and a small ε₂.", "From 1.62 eV to 2.71 eV, ε₁ is negative for one polarisation and positive for another, and that is the widest of several such stretches. But to count as hyperbolic it has to be larger in size than ε₂ in both, and no such range is 0.05 eV wide. Within that stretch it comes nearest at 1.89 eV, where ε is 3.0 + 21i along a, 3.9 + 21i along b and −5.0 + 27i along c.", "The remaining notes are on the crystal's structure and ground state.", "The crystal lies 77 meV per atom above another structure of this formula, one built by analogy with a form of NdGaAl, in space group P-6m2."]}, "run_times": {"this_property": ["r²SCAN single point with independent-particle optics (12 atoms, 224 k-points, 112-point k-mesh for the optics, 183 bands, k·p interpolation between the k-points): 4.6 min on 4 vCPUs (Intel Xeon)."]}}